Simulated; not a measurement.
{"material": "amorphous Ti₀.₆Ga₀.₄O₁.₃₁N₀.₃₃ on 4H-SiC", "family": "amorphous insulators on GaN and silicon carbide", "design": {"channel": "4H-SiC", "host": "Ti", "guest": "Ga", "share": 0.4, "nitrogen": 0.2}, "what": "one periodic stack of amorphous Ti₀.₆Ga₀.₄O₁.₃₁N₀.₃₃ and 4H-SiC(0001), with two interfaces", "formula": "Ga16Ti24C120H24N16O60Si120", "method": "Quenched from the melt with the learned potential PET-MAD, and partly relaxed in r²SCAN with the channel's inner planes held. The barriers use this stack's line-up, HSE06 edges for the channel, and dielectric-dependent PBE0 edges for the vibrating glass. The channel is two mirrored halves, whose backs are capped with hydrogen and face each other across a gap.", "check_against_measurements": {"summary": "Barriers for holes were compared with 18 photoemission values from three groups, mostly of simple oxides on GaN. A change of insulator within one group's values was 0.63 eV off, against 1.03 eV for predicting no change, but among the metal oxides alone it was hardly better than predicting no change. Barriers for electrons failed the same check (1.6 eV off, no better than no change), and oxynitrides, the interface's own dipole and the other properties are unchecked.", "properties": {"barrier for holes": {"bar": "missed, with an error in a change of 0.63 eV, where 0.5 was allowed and predicting no change gives 1.03", "least_change_taken_as_resolved": "0.65 eV"}}, "failed": {"barrier for electrons": "an error in a change of 1.63 eV, against a bar of 0.50 and 1.60 for predicting no change"}}, "known_limit": "Against 12 measured cases on GaN and SiC, ten of this method's conduction edges were within about 0.8 eV, as often high as low. MgO's was about 3 eV too low, and that of an oxide of Al and Ti 1.5 eV too high. So a change in the barrier for electrons between insulators was no better than predicting none.", "caveats": ["By our own rule, a cell is partly crystallised if its cations' strongest Bragg peak is over half a perfect crystal's. Glassy ones have 0.15 to 0.4 of it, and some lie between.", "The hybrid's gaps of these glasses can miss those of real films by about 2 eV either way. Silica's is 9.9 eV against a measured 8.9 (Afanas'ev and Stesmans, 2000), and MgO's barriers on GaN are 2.3 eV for holes and 0.1 for electrons, against a measured 1.2 and 2.8 (Supardan and colleagues, 2019)."], "quench_ps": 13.8, "partly_crystallised": false, "strongest_bragg_peak_of_the_cations": 0.32, "barriers_ev": {"electrons": -0.646, "holes": 1.554}, "r2scan_gap_at_one_k_point_ev": 1.136, "largest_force_left_ev_angstrom": 0.169, "structure_from_learned_potential": {"lattice_angstrom": [[9.228, 5.328, 0.0], [-9.228, 5.328, 0.0], [0.0, 0.0, 44.886]], "sites_fractional": [["Si", 0.0049, 0.4979, 0.6124], ["Si", 0.1662, 0.8328, 0.6104], ["Si", 0.9991, 0.0, 0.6098], ["Si", 0.1679, 0.3309, 0.6104], ["Si", 0.3349, 0.6668, 0.6102], ["Si", 0.3324, 0.1666, 0.6101], ["Si", 0.5009, 0.5009, 0.611], ["Si", 0.6644, 0.8327, 0.6104], ["Si", 0.5035, 0.006, 0.6107], ["Si", 0.6694, 0.3359, 0.6103], ["Si", 0.8332, 0.6674, 0.6107], ["Si", 0.8337, 0.1653, 0.6109], ["C", 0.1674, 0.6665, 0.5973], ["C", 0.3331, 0.9999, 0.597], ["C", 0.1665, 0.1653, 0.5959], ["C", 0.334, 0.4993, 0.5965], ["C", 0.4996, 0.8357, 0.5967], ["C", 0.5003, 0.3335, 0.5969], ["C", 0.6673, 0.6667, 0.5964], ["C", 0.8323, 0.9986, 0.5962], ["C", 0.6698, 0.1701, 0.5962], ["C", 0.8381, 0.5022, 0.5978], ["C", 0.9996, 0.8329, 0.5965], ["C", 0.0013, 0.3323, 0.5969], ["Si", 0.1665, 0.6663, 0.5548], ["Si", 0.3331, 0.9998, 0.5546], ["Si", 0.1665, 0.1665, 0.5542], ["Si", 0.3335, 0.4998, 0.5545], ["Si", 0.4999, 0.8339, 0.5546], ["Si", 0.4998, 0.3334, 0.5546], ["Si", 0.6668, 0.6667, 0.5545], ["Si", 0.833, 0.9997, 0.5544], ["Si", 0.6674, 0.1673, 0.5545], ["Si", 0.8346, 0.5004, 0.555], ["Si", 0.9995, 0.8331, 0.5544], ["Si", 0.0, 0.3332, 0.5548], ["C", 0.1667, 0.5, 0.5405], ["C", 0.3333, 0.8333, 0.5405], ["C", 0.1667, 1.0, 0.5405], ["C", 0.3333, 0.3333, 0.5405], ["C", 0.5, 0.6667, 0.5405], ["C", 0.5, 0.1667, 0.5405], ["C", 0.6667, 0.5, 0.5405], ["C", 0.8333, 0.8333, 0.5405], ["C", 0.6667, 1.0, 0.5405], ["C", 0.8333, 0.3333, 0.5405], ["C", 0.0, 0.6667, 0.5405], ["C", 0.0, 0.1667, 0.5405], ["Si", 0.1667, 0.5, 0.4983], ["Si", 0.3333, 0.8333, 0.4983], ["Si", 0.1667, 1.0, 0.4983], ["Si", 0.3333, 0.3333, 0.4983], ["Si", 0.5, 0.6667, 0.4983], ["Si", 0.5, 0.1667, 0.4983], ["Si", 0.6667, 0.5, 0.4983], ["Si", 0.8333, 0.8333, 0.4983], ["Si", 0.6667, 1.0, 0.4983], ["Si", 0.8333, 0.3333, 0.4983], ["Si", 0.0, 0.6667, 0.4983], ["Si", 0.0, 0.1667, 0.4983], ["C", 0.1667, 0.6667, 0.4843], ["C", 0.3333, 0.0, 0.4843], ["C", 0.1667, 0.1667, 0.4843], ["C", 0.3333, 0.5, 0.4843], ["C", 0.5, 0.8333, 0.4843], ["C", 0.5, 0.3333, 0.4843], ["C", 0.6667, 0.6667, 0.4843], ["C", 0.8333, 0.0, 0.4843], ["C", 0.6667, 0.1667, 0.4843], ["C", 0.8333, 0.5, 0.4843], ["C", 0.0, 0.8333, 0.4843], ["C", 0.0, 0.3333, 0.4843], ["Si", 0.1667, 0.6667, 0.4422], ["Si", 0.3333, 0.0, 0.4422], ["Si", 0.1667, 0.1667, 0.4422], ["Si", 0.3333, 0.5, 0.4422], ["Si", 0.5, 0.8333, 0.4422], ["Si", 0.5, 0.3333, 0.4422], ["Si", 0.6667, 0.6667, 0.4422], ["Si", 0.8333, 0.0, 0.4422], ["Si", 0.6667, 0.1667, 0.4422], ["Si", 0.8333, 0.5, 0.4422], ["Si", 0.0, 0.8333, 0.4422], ["Si", 0.0, 0.3333, 0.4422], ["C", 1.0, 0.5, 0.4283], ["C", 0.1667, 0.8333, 0.4283], ["C", 0.0, 0.0, 0.4283], ["C", 0.1667, 0.3333, 0.4283], ["C", 0.3333, 0.6667, 0.4283], ["C", 0.3333, 0.1667, 0.4283], ["C", 0.5, 0.5, 0.4283], ["C", 0.6667, 0.8333, 0.4283], ["C", 0.5, 1.0, 0.4283], ["C", 0.6667, 0.3333, 0.4283], ["C", 0.8333, 0.6667, 0.4283], ["C", 0.8333, 0.1667, 0.4283], ["Si", 1.0, 0.5, 0.3862], ["Si", 0.1667, 0.8333, 0.3862], ["Si", 0.0, 0.0, 0.3862], ["Si", 0.1667, 0.3333, 0.3862], ["Si", 0.3333, 0.6667, 0.3862], ["Si", 0.3333, 0.1667, 0.3862], ["Si", 0.5, 0.5, 0.3862], ["Si", 0.6667, 0.8333, 0.3862], ["Si", 0.5, 1.0, 0.3862], ["Si", 0.6667, 0.3333, 0.3862], ["Si", 0.8333, 0.6667, 0.3862], ["Si", 0.8333, 0.1667, 0.3862], ["C", 0.1667, 0.6667, 0.3721], ["C", 0.3333, 0.0, 0.3721], ["C", 0.1667, 0.1667, 0.3721], ["C", 0.3333, 0.5, 0.3721], ["C", 0.5, 0.8333, 0.3721], ["C", 0.5, 0.3333, 0.3721], ["C", 0.6667, 0.6667, 0.3721], ["C", 0.8333, 0.0, 0.3721], ["C", 0.6667, 0.1667, 0.3721], ["C", 0.8333, 0.5, 0.3721], ["C", 0.0, 0.8333, 0.3721], ["C", 0.0, 0.3333, 0.3721], ["H", 0.1667, 0.6667, 0.3483], ["H", 0.3333, 0.0, 0.3483], ["H", 0.1667, 0.1667, 0.3483], ["H", 0.3333, 0.5, 0.3483], ["H", 0.5, 0.8333, 0.3483], ["H", 0.5, 0.3333, 0.3483], ["H", 0.6667, 0.6667, 0.3483], ["H", 0.8333, 0.0, 0.3483], ["H", 0.6667, 0.1667, 0.3483], ["H", 0.8333, 0.5, 0.3483], ["H", 0.0, 0.8333, 0.3483], ["H", 0.0, 0.3333, 0.3483], ["Si", 0.9975, 0.5018, 0.0004], ["Si", 0.1658, 0.8351, 0.0009], ["Si", 0.9959, 0.9999, 0.9972], ["Si", 0.1663, 0.3383, 0.9986], ["Si", 0.3303, 0.6669, 0.9984], ["Si", 0.3339, 0.1716, 0.9987], ["Si", 0.5, 0.5034, 0.9995], ["Si", 0.6663, 0.838, 0.0002], ["Si", 0.4961, 0.9994, 0.9995], ["Si", 0.6658, 0.3372, 1.0], ["Si", 0.8358, 0.6715, 0.9994], ["Si", 0.8297, 0.1698, 0.9999], ["C", 0.1652, 0.6671, 0.0141], ["C", 0.3321, 0.0025, 0.0135], ["C", 0.1637, 0.1682, 0.0119], ["C", 0.3328, 0.503, 0.0135], ["C", 0.4972, 0.8331, 0.0136], ["C", 0.4998, 0.3367, 0.0143], ["C", 0.6681, 0.6712, 0.0132], ["C", 0.8329, 0.0042, 0.0136], ["C", 0.6628, 0.1675, 0.0138], ["C", 0.8328, 0.5034, 0.0141], ["C", 0.0004, 0.8373, 0.014], ["C", 0.9978, 0.335, 0.0135], ["Si", 0.1665, 0.6664, 0.056], ["Si", 0.3333, 0.0008, 0.0558], ["Si", 0.1659, 0.1668, 0.0549], ["Si", 0.3332, 0.5005, 0.0556], ["Si", 0.4993, 0.8328, 0.0558], ["Si", 0.4999, 0.3338, 0.0559], ["Si", 0.667, 0.6674, 0.0556], ["Si", 0.8337, 0.001, 0.0557], ["Si", 0.6657, 0.1666, 0.0559], ["Si", 0.8333, 0.5008, 0.056], ["Si", 0.0001, 0.8344, 0.0558], ["Si", 0.9997, 0.3334, 0.0558], ["C", 0.1667, 0.5, 0.07], ["C", 0.3333, 0.8333, 0.07], ["C", 0.1667, 1.0, 0.07], ["C", 0.3333, 0.3333, 0.07], ["C", 0.5, 0.6667, 0.07], ["C", 0.5, 0.1667, 0.07], ["C", 0.6667, 0.5, 0.07], ["C", 0.8333, 0.8333, 0.07], ["C", 0.6667, 1.0, 0.07], ["C", 0.8333, 0.3333, 0.07], ["C", 0.0, 0.6667, 0.07], ["C", 0.0, 0.1667, 0.07], ["Si", 0.1667, 0.5, 0.1122], ["Si", 0.3333, 0.8333, 0.1122], ["Si", 0.1667, 1.0, 0.1122], ["Si", 0.3333, 0.3333, 0.1122], ["Si", 0.5, 0.6667, 0.1122], ["Si", 0.5, 0.1667, 0.1122], ["Si", 0.6667, 0.5, 0.1122], ["Si", 0.8333, 0.8333, 0.1122], ["Si", 0.6667, 1.0, 0.1122], ["Si", 0.8333, 0.3333, 0.1122], ["Si", 0.0, 0.6667, 0.1122], ["Si", 0.0, 0.1667, 0.1122], ["C", 0.1667, 0.6667, 0.1262], ["C", 0.3333, 0.0, 0.1262], ["C", 0.1667, 0.1667, 0.1262], ["C", 0.3333, 0.5, 0.1262], ["C", 0.5, 0.8333, 0.1262], ["C", 0.5, 0.3333, 0.1262], ["C", 0.6667, 0.6667, 0.1262], ["C", 0.8333, 0.0, 0.1262], ["C", 0.6667, 0.1667, 0.1262], ["C", 0.8333, 0.5, 0.1262], ["C", 0.0, 0.8333, 0.1262], ["C", 0.0, 0.3333, 0.1262], ["Si", 0.1667, 0.6667, 0.1683], ["Si", 0.3333, 0.0, 0.1683], ["Si", 0.1667, 0.1667, 0.1683], ["Si", 0.3333, 0.5, 0.1683], ["Si", 0.5, 0.8333, 0.1683], ["Si", 0.5, 0.3333, 0.1683], ["Si", 0.6667, 0.6667, 0.1683], ["Si", 0.8333, 0.0, 0.1683], ["Si", 0.6667, 0.1667, 0.1683], ["Si", 0.8333, 0.5, 0.1683], ["Si", 0.0, 0.8333, 0.1683], ["Si", 0.0, 0.3333, 0.1683], ["C", 1.0, 0.5, 0.1822], ["C", 0.1667, 0.8333, 0.1822], ["C", 0.0, 0.0, 0.1822], ["C", 0.1667, 0.3333, 0.1822], ["C", 0.3333, 0.6667, 0.1822], ["C", 0.3333, 0.1667, 0.1822], ["C", 0.5, 0.5, 0.1822], ["C", 0.6667, 0.8333, 0.1822], ["C", 0.5, 1.0, 0.1822], ["C", 0.6667, 0.3333, 0.1822], ["C", 0.8333, 0.6667, 0.1822], ["C", 0.8333, 0.1667, 0.1822], ["Si", 1.0, 0.5, 0.2244], ["Si", 0.1667, 0.8333, 0.2244], ["Si", 0.0, 0.0, 0.2244], ["Si", 0.1667, 0.3333, 0.2244], ["Si", 0.3333, 0.6667, 0.2244], ["Si", 0.3333, 0.1667, 0.2244], ["Si", 0.5, 0.5, 0.2244], ["Si", 0.6667, 0.8333, 0.2244], ["Si", 0.5, 1.0, 0.2244], ["Si", 0.6667, 0.3333, 0.2244], ["Si", 0.8333, 0.6667, 0.2244], ["Si", 0.8333, 0.1667, 0.2244], ["C", 0.1667, 0.6667, 0.2384], ["C", 0.3333, 0.0, 0.2384], ["C", 0.1667, 0.1667, 0.2384], ["C", 0.3333, 0.5, 0.2384], ["C", 0.5, 0.8333, 0.2384], ["C", 0.5, 0.3333, 0.2384], ["C", 0.6667, 0.6667, 0.2384], ["C", 0.8333, 0.0, 0.2384], ["C", 0.6667, 0.1667, 0.2384], ["C", 0.8333, 0.5, 0.2384], ["C", 0.0, 0.8333, 0.2384], ["C", 0.0, 0.3333, 0.2384], ["H", 0.1667, 0.6667, 0.2623], ["H", 0.3333, 0.0, 0.2623], ["H", 0.1667, 0.1667, 0.2623], ["H", 0.3333, 0.5, 0.2623], ["H", 0.5, 0.8333, 0.2623], ["H", 0.5, 0.3333, 0.2623], ["H", 0.6667, 0.6667, 0.2623], ["H", 0.8333, 0.0, 0.2623], ["H", 0.6667, 0.1667, 0.2623], ["H", 0.8333, 0.5, 0.2623], ["H", 0.0, 0.8333, 0.2623], ["H", 0.0, 0.3333, 0.2623], ["Ga", 0.4389, 0.2374, 0.7235], ["Ti", 0.0115, 0.8407, 0.6686], ["Ti", 0.783, 0.9921, 0.7853], ["O", 0.4557, 0.1106, 0.7552], ["Ga", 0.6591, 0.972, 0.8768], ["O", 0.1073, 0.0023, 0.6976], ["Ti", 0.6483, 0.8093, 0.7292], ["Ti", 0.8095, 0.3423, 0.9367], ["Ga", 0.8204, 0.9934, 0.6652], ["O", 0.6241, 0.8442, 0.8052], ["O", 0.9772, 0.9851, 0.9612], ["O", 0.1743, 0.8446, 0.8637], ["O", 0.8301, 0.1542, 0.647], ["O", 0.832, 0.9566, 0.7064], ["O", 0.3302, 0.8202, 0.7514], ["N", 0.3304, 0.4963, 0.9076], ["Ti", 0.2807, 0.95, 0.7718], ["O", 0.8629, 0.5174, 0.915], ["O", 0.0007, 0.8177, 0.9108], ["O", 0.4916, 0.9815, 0.963], ["O", 0.9993, 0.3476, 0.9143], ["O", 0.6164, 0.6432, 0.6997], ["O", 0.3219, 0.1676, 0.6472], ["N", 0.6851, 0.1398, 0.7027], ["Ti", 0.8458, 0.4239, 0.7857], ["O", 0.8955, 0.6126, 0.8606], ["Ti", 0.1731, 0.9932, 0.8924], ["O", 0.8235, 0.1517, 0.8615], ["Ti", 0.8282, 0.7384, 0.7941], ["O", 0.4197, 0.0758, 0.7003], ["O", 0.4804, 0.321, 0.9048], ["O", 0.5202, 0.8333, 0.7032], ["O", 0.503, 0.5023, 0.9634], ["Ti", 0.1938, 0.1792, 0.672], ["Ti", 0.8493, 0.1771, 0.7267], ["O", 0.1671, 0.822, 0.9641], ["Ga", 0.9599, 0.1751, 0.8941], ["O", 0.3369, 0.1242, 0.8636], ["Ti", 0.6555, 0.5256, 0.674], ["O", 0.3598, 0.4462, 0.8483], ["O", 0.3392, 0.6572, 0.6466], ["Ga", 0.3356, 0.6678, 0.7689], ["N", 0.1372, 0.1681, 0.8891], ["Ga", 0.4873, 0.2644, 0.787], ["N", 0.6712, 0.9822, 0.7492], ["O", 0.6769, 0.8565, 0.9633], ["O", 0.6704, 0.3475, 0.6467], ["Ga", 0.5122, 0.6738, 0.9054], ["O", 0.2985, 0.282, 0.7071], ["O", 0.666, 0.6294, 0.8155], ["Ga", 0.5035, 0.3469, 0.9466], ["Ga", 0.8285, 0.8424, 0.9376], ["Ga", 0.8032, 0.6347, 0.892], ["N", 0.6939, 0.6933, 0.9112], ["Ga", 0.2037, 0.4564, 0.8301], ["O", 0.5629, 0.7692, 0.8636], ["Ti", 0.9724, 0.8999, 0.7281], ["O", 0.9894, 0.502, 0.9631], ["O", 0.4827, 0.65, 0.7489], ["N", 0.3296, 0.9996, 0.9131], ["N", 0.8725, 0.3237, 0.7515], ["O", 0.9238, 0.7452, 0.7053], ["Ga", 0.1043, 0.1108, 0.7938], ["O", 0.1011, 0.9165, 0.7578], ["Ti", 0.0178, 0.68, 0.9388], ["Ti", 0.5818, 0.1823, 0.6749], ["O", 0.8568, 0.6878, 0.9631], ["Ti", 0.6722, 0.0069, 0.9385], ["O", 0.213, 0.4632, 0.7553], ["Ti", 0.5321, 0.6827, 0.8273], ["O", 0.3074, 0.5311, 0.6979], ["O", 0.3028, 0.8923, 0.807], ["N", 0.6542, 0.8312, 0.6486], ["Ti", 0.1795, 0.4857, 0.9322], ["O", 0.317, 0.6666, 0.9617], ["N", 0.6617, 0.3068, 0.8063], ["O", 0.9339, 0.9402, 0.8061], ["O", 0.3465, 0.6198, 0.8076], ["O", 0.8117, 0.1744, 0.9629], ["N", 0.5411, 0.0481, 0.8586], ["O", 0.8821, 0.6157, 0.7815], ["O", 0.0115, 0.4541, 0.8026], ["Ti", 0.3213, 0.3402, 0.8845], ["O", 0.3482, 0.1851, 0.9629], ["Ti", 0.1255, 0.4298, 0.6746], ["O", 0.2859, 0.1282, 0.794], ["Ga", 0.0317, 0.327, 0.775], ["O", 0.1487, 0.8282, 0.6473], ["N", 0.6735, 0.3472, 0.9615], ["Ti", 0.0749, 0.6458, 0.8746], ["O", 0.1667, 0.3619, 0.9628], ["O", 0.9805, 0.1224, 0.7609], ["N", 0.9968, 0.9979, 0.6489], ["O", 0.7941, 0.8067, 0.7568], ["O", 0.4553, 0.3643, 0.755], ["Ga", 0.7002, 0.1843, 0.8335], ["Ti", 0.4851, 0.1433, 0.8942], ["O", 0.6627, 0.1755, 0.915], ["Ti", 0.4976, 0.6858, 0.6705], ["N", 0.7972, 0.0024, 0.9103], ["Ga", 0.3485, 0.9673, 0.8443], ["O", 0.0252, 0.4888, 0.6487], ["O", 0.591, 0.3571, 0.6973], ["O", 0.5044, 0.8481, 0.9152], ["N", 0.1611, 0.6688, 0.9155], ["O", 0.0116, 0.2849, 0.6997], ["N", 0.5178, 0.5199, 0.6492], ["N", 0.1705, 0.3191, 0.649], ["O", 0.1247, 0.2868, 0.8069], ["Ga", 0.3348, 0.8377, 0.9362], ["O", 0.5138, 0.0365, 0.6464], ["Ti", 0.3521, 0.4617, 0.7315], ["Ti", 0.5242, 0.993, 0.7247], ["O", 0.7971, 0.1415, 0.8031], ["O", 0.1382, 0.545, 0.8555], ["O", 0.8354, 0.671, 0.6485]]}, "structure_after_r2scan": {"lattice_angstrom": [[9.228, 5.328, 0.0], [-9.228, 5.328, 0.0], [0.0, 0.0, 44.886]], "sites_fractional": [["Si", 0.0051, 0.4959, 0.6127], ["Si", 0.1663, 0.8307, 0.6104], ["Si", 0.999, 0.9984, 0.6099], ["Si", 0.1675, 0.3294, 0.6105], ["Si", 0.335, 0.6654, 0.6103], ["Si", 0.332, 0.1645, 0.6102], ["Si", 0.5005, 0.4988, 0.6106], ["Si", 0.6641, 0.831, 0.6102], ["Si", 0.5028, 0.0039, 0.6107], ["Si", 0.6689, 0.3339, 0.6104], ["Si", 0.8325, 0.6648, 0.6104], ["Si", 0.8334, 0.1635, 0.6109], ["C", 0.1673, 0.6648, 0.5975], ["C", 0.3327, 0.9982, 0.5971], ["C", 0.1666, 0.164, 0.5961], ["C", 0.3336, 0.4979, 0.5966], ["C", 0.4992, 0.8343, 0.5967], ["C", 0.5, 0.3314, 0.597], ["C", 0.6669, 0.665, 0.5963], ["C", 0.8323, 0.9974, 0.5962], ["C", 0.6694, 0.1684, 0.5964], ["C", 0.8378, 0.5, 0.5979], ["C", 0.9996, 0.8312, 0.5966], ["C", 0.0008, 0.3306, 0.597], ["Si", 0.1666, 0.6661, 0.5548], ["Si", 0.3331, 0.9995, 0.5546], ["Si", 0.1664, 0.1663, 0.5542], ["Si", 0.3333, 0.4994, 0.5545], ["Si", 0.4998, 0.8337, 0.5546], ["Si", 0.4997, 0.3329, 0.5546], ["Si", 0.6667, 0.6664, 0.5544], ["Si", 0.833, 0.9994, 0.5544], ["Si", 0.6674, 0.1671, 0.5545], ["Si", 0.8346, 0.4999, 0.555], ["Si", 0.9995, 0.8328, 0.5544], ["Si", 1.0, 0.3329, 0.5548], ["C", 0.1667, 0.5, 0.5405], ["C", 0.3333, 0.8333, 0.5405], ["C", 0.1667, 1.0, 0.5405], ["C", 0.3333, 0.3333, 0.5405], ["C", 0.5, 0.6667, 0.5405], ["C", 0.5, 0.1667, 0.5405], ["C", 0.6667, 0.5, 0.5405], ["C", 0.8333, 0.8333, 0.5405], ["C", 0.6667, 1.0, 0.5405], ["C", 0.8333, 0.3333, 0.5405], ["C", 0.0, 0.6667, 0.5405], ["C", 0.0, 0.1667, 0.5405], ["Si", 0.1667, 0.5, 0.4983], ["Si", 0.3333, 0.8333, 0.4983], ["Si", 0.1667, 1.0, 0.4983], ["Si", 0.3333, 0.3333, 0.4983], ["Si", 0.5, 0.6667, 0.4983], ["Si", 0.5, 0.1667, 0.4983], ["Si", 0.6667, 0.5, 0.4983], ["Si", 0.8333, 0.8333, 0.4983], ["Si", 0.6667, 1.0, 0.4983], ["Si", 0.8333, 0.3333, 0.4983], ["Si", 0.0, 0.6667, 0.4983], ["Si", 0.0, 0.1667, 0.4983], ["C", 0.1667, 0.6667, 0.4843], ["C", 0.3333, 0.0, 0.4843], ["C", 0.1667, 0.1667, 0.4843], ["C", 0.3333, 0.5, 0.4843], ["C", 0.5, 0.8333, 0.4843], ["C", 0.5, 0.3333, 0.4843], ["C", 0.6667, 0.6667, 0.4843], ["C", 0.8333, 0.0, 0.4843], ["C", 0.6667, 0.1667, 0.4843], ["C", 0.8333, 0.5, 0.4843], ["C", 0.0, 0.8333, 0.4843], ["C", 0.0, 0.3333, 0.4843], ["Si", 0.1667, 0.6667, 0.4422], ["Si", 0.3333, 0.0, 0.4422], ["Si", 0.1667, 0.1667, 0.4422], ["Si", 0.3333, 0.5, 0.4422], ["Si", 0.5, 0.8333, 0.4422], ["Si", 0.5, 0.3333, 0.4422], ["Si", 0.6667, 0.6667, 0.4422], ["Si", 0.8333, 0.0, 0.4422], ["Si", 0.6667, 0.1667, 0.4422], ["Si", 0.8333, 0.5, 0.4422], ["Si", 0.0, 0.8333, 0.4422], ["Si", 0.0, 0.3333, 0.4422], ["C", 1.0, 0.5, 0.4283], ["C", 0.1667, 0.8333, 0.4283], ["C", 0.0, 0.0, 0.4283], ["C", 0.1667, 0.3333, 0.4283], ["C", 0.3333, 0.6667, 0.4283], ["C", 0.3333, 0.1667, 0.4283], ["C", 0.5, 0.5, 0.4283], ["C", 0.6667, 0.8333, 0.4283], ["C", 0.5, 1.0, 0.4283], ["C", 0.6667, 0.3333, 0.4283], ["C", 0.8333, 0.6667, 0.4283], ["C", 0.8333, 0.1667, 0.4283], ["Si", 1.0, 0.5, 0.3862], ["Si", 0.1667, 0.8333, 0.3862], ["Si", 0.0, 0.0, 0.3862], ["Si", 0.1667, 0.3333, 0.3862], ["Si", 0.3333, 0.6667, 0.3862], ["Si", 0.3333, 0.1667, 0.3862], ["Si", 0.5, 0.5, 0.3862], ["Si", 0.6667, 0.8333, 0.3862], ["Si", 0.5, 1.0, 0.3862], ["Si", 0.6667, 0.3333, 0.3862], ["Si", 0.8333, 0.6667, 0.3862], ["Si", 0.8333, 0.1667, 0.3862], ["C", 0.1667, 0.6667, 0.3721], ["C", 0.3333, 0.0, 0.3721], ["C", 0.1667, 0.1667, 0.3721], ["C", 0.3333, 0.5, 0.3721], ["C", 0.5, 0.8333, 0.3721], ["C", 0.5, 0.3333, 0.3721], ["C", 0.6667, 0.6667, 0.3721], ["C", 0.8333, 0.0, 0.3721], ["C", 0.6667, 0.1667, 0.3721], ["C", 0.8333, 0.5, 0.3721], ["C", 0.0, 0.8333, 0.3721], ["C", 0.0, 0.3333, 0.3721], ["H", 0.1667, 0.6667, 0.3483], ["H", 0.3333, 0.0, 0.3483], ["H", 0.1667, 0.1667, 0.3483], ["H", 0.3333, 0.5, 0.3483], ["H", 0.5, 0.8333, 0.3483], ["H", 0.5, 0.3333, 0.3483], ["H", 0.6667, 0.6667, 0.3483], ["H", 0.8333, 0.0, 0.3483], ["H", 0.6667, 0.1667, 0.3483], ["H", 0.8333, 0.5, 0.3483], ["H", 0.0, 0.8333, 0.3483], ["H", 0.0, 0.3333, 0.3483], ["Si", 0.9974, 0.5001, 0.001], ["Si", 0.1657, 0.8333, 0.001], ["Si", 0.9958, 0.9981, 0.9976], ["Si", 0.1665, 0.3369, 0.9991], ["Si", 0.3301, 0.665, 0.9991], ["Si", 0.3337, 0.1703, 0.9989], ["Si", 0.5002, 0.5026, 0.9998], ["Si", 0.6669, 0.8369, 0.0004], ["Si", 0.4963, 0.9978, 0.0], ["Si", 0.6657, 0.3354, 0.0009], ["Si", 0.8367, 0.6697, 0.0003], ["Si", 0.8299, 0.1681, 0.0007], ["C", 0.1652, 0.6659, 0.0142], ["C", 0.3321, 0.0014, 0.0133], ["C", 0.1637, 0.1668, 0.0119], ["C", 0.3331, 0.5016, 0.0137], ["C", 0.4975, 0.8316, 0.0136], ["C", 0.4995, 0.3356, 0.0145], ["C", 0.6685, 0.6701, 0.0131], ["C", 0.8332, 0.0028, 0.0138], ["C", 0.663, 0.1659, 0.0141], ["C", 0.8329, 0.5016, 0.0146], ["C", 0.001, 0.8363, 0.0142], ["C", 0.9981, 0.3336, 0.0137], ["Si", 0.1663, 0.6661, 0.0562], ["Si", 0.3332, 0.0005, 0.0558], ["Si", 0.1658, 0.1664, 0.055], ["Si", 0.3333, 0.5003, 0.0558], ["Si", 0.4993, 0.8325, 0.0559], ["Si", 0.4998, 0.3336, 0.056], ["Si", 0.6671, 0.6673, 0.0557], ["Si", 0.8337, 0.0007, 0.0558], ["Si", 0.6655, 0.1662, 0.0561], ["Si", 0.8333, 0.5004, 0.0563], ["Si", 0.0003, 0.8343, 0.056], ["Si", 0.9996, 0.3331, 0.056], ["C", 0.1667, 0.5, 0.07], ["C", 0.3333, 0.8333, 0.07], ["C", 0.1667, 1.0, 0.07], ["C", 0.3333, 0.3333, 0.07], ["C", 0.5, 0.6667, 0.07], ["C", 0.5, 0.1667, 0.07], ["C", 0.6667, 0.5, 0.07], ["C", 0.8333, 0.8333, 0.07], ["C", 0.6667, 1.0, 0.07], ["C", 0.8333, 0.3333, 0.07], ["C", 0.0, 0.6667, 0.07], ["C", 0.0, 0.1667, 0.07], ["Si", 0.1667, 0.5, 0.1122], ["Si", 0.3333, 0.8333, 0.1122], ["Si", 0.1667, 1.0, 0.1122], ["Si", 0.3333, 0.3333, 0.1122], ["Si", 0.5, 0.6667, 0.1122], ["Si", 0.5, 0.1667, 0.1122], ["Si", 0.6667, 0.5, 0.1122], ["Si", 0.8333, 0.8333, 0.1122], ["Si", 0.6667, 1.0, 0.1122], ["Si", 0.8333, 0.3333, 0.1122], ["Si", 0.0, 0.6667, 0.1122], ["Si", 0.0, 0.1667, 0.1122], ["C", 0.1667, 0.6667, 0.1262], ["C", 0.3333, 0.0, 0.1262], ["C", 0.1667, 0.1667, 0.1262], ["C", 0.3333, 0.5, 0.1262], ["C", 0.5, 0.8333, 0.1262], ["C", 0.5, 0.3333, 0.1262], ["C", 0.6667, 0.6667, 0.1262], ["C", 0.8333, 0.0, 0.1262], ["C", 0.6667, 0.1667, 0.1262], ["C", 0.8333, 0.5, 0.1262], ["C", 0.0, 0.8333, 0.1262], ["C", 0.0, 0.3333, 0.1262], ["Si", 0.1667, 0.6667, 0.1683], ["Si", 0.3333, 0.0, 0.1683], ["Si", 0.1667, 0.1667, 0.1683], ["Si", 0.3333, 0.5, 0.1683], ["Si", 0.5, 0.8333, 0.1683], ["Si", 0.5, 0.3333, 0.1683], ["Si", 0.6667, 0.6667, 0.1683], ["Si", 0.8333, 0.0, 0.1683], ["Si", 0.6667, 0.1667, 0.1683], ["Si", 0.8333, 0.5, 0.1683], ["Si", 0.0, 0.8333, 0.1683], ["Si", 0.0, 0.3333, 0.1683], ["C", 1.0, 0.5, 0.1822], ["C", 0.1667, 0.8333, 0.1822], ["C", 0.0, 0.0, 0.1822], ["C", 0.1667, 0.3333, 0.1822], ["C", 0.3333, 0.6667, 0.1822], ["C", 0.3333, 0.1667, 0.1822], ["C", 0.5, 0.5, 0.1822], ["C", 0.6667, 0.8333, 0.1822], ["C", 0.5, 1.0, 0.1822], ["C", 0.6667, 0.3333, 0.1822], ["C", 0.8333, 0.6667, 0.1822], ["C", 0.8333, 0.1667, 0.1822], ["Si", 1.0, 0.5, 0.2244], ["Si", 0.1667, 0.8333, 0.2244], ["Si", 0.0, 0.0, 0.2244], ["Si", 0.1667, 0.3333, 0.2244], ["Si", 0.3333, 0.6667, 0.2244], ["Si", 0.3333, 0.1667, 0.2244], ["Si", 0.5, 0.5, 0.2244], ["Si", 0.6667, 0.8333, 0.2244], ["Si", 0.5, 1.0, 0.2244], ["Si", 0.6667, 0.3333, 0.2244], ["Si", 0.8333, 0.6667, 0.2244], ["Si", 0.8333, 0.1667, 0.2244], ["C", 0.1667, 0.6667, 0.2384], ["C", 0.3333, 0.0, 0.2384], ["C", 0.1667, 0.1667, 0.2384], ["C", 0.3333, 0.5, 0.2384], ["C", 0.5, 0.8333, 0.2384], ["C", 0.5, 0.3333, 0.2384], ["C", 0.6667, 0.6667, 0.2384], ["C", 0.8333, 0.0, 0.2384], ["C", 0.6667, 0.1667, 0.2384], ["C", 0.8333, 0.5, 0.2384], ["C", 0.0, 0.8333, 0.2384], ["C", 0.0, 0.3333, 0.2384], ["H", 0.1667, 0.6667, 0.2623], ["H", 0.3333, 0.0, 0.2623], ["H", 0.1667, 0.1667, 0.2623], ["H", 0.3333, 0.5, 0.2623], ["H", 0.5, 0.8333, 0.2623], ["H", 0.5, 0.3333, 0.2623], ["H", 0.6667, 0.6667, 0.2623], ["H", 0.8333, 0.0, 0.2623], ["H", 0.6667, 0.1667, 0.2623], ["H", 0.8333, 0.5, 0.2623], ["H", 0.0, 0.8333, 0.2623], ["H", 0.0, 0.3333, 0.2623], ["Ga", 0.4334, 0.2241, 0.7233], ["Ti", 0.0102, 0.8331, 0.6681], ["Ti", 0.783, 0.9741, 0.7832], ["O", 0.4554, 0.1009, 0.7556], ["Ga", 0.6668, 0.9728, 0.8771], ["O", 0.1064, 0.9925, 0.6975], ["Ti", 0.6595, 0.7965, 0.7274], ["Ti", 0.8103, 0.3427, 0.9378], ["Ga", 0.8207, 0.99, 0.6651], ["O", 0.6518, 0.7861, 0.7996], ["O", 0.9773, 0.9815, 0.9615], ["O", 0.1817, 0.8419, 0.8648], ["O", 0.8303, 0.151, 0.6471], ["O", 0.8342, 0.945, 0.7056], ["O", 0.3432, 0.8126, 0.7522], ["N", 0.334, 0.4929, 0.9084], ["Ti", 0.2871, 0.9382, 0.772], ["O", 0.8559, 0.5135, 0.9167], ["O", 0.0036, 0.8183, 0.9106], ["O", 0.4932, 0.9793, 0.9633], ["O", 0.001, 0.3475, 0.9149], ["O", 0.628, 0.6407, 0.6983], ["O", 0.3197, 0.1618, 0.6473], ["N", 0.6875, 0.129, 0.7022], ["Ti", 0.8327, 0.4185, 0.7852], ["O", 0.9083, 0.6043, 0.8625], ["Ti", 0.177, 0.9889, 0.893], ["O", 0.8295, 0.1566, 0.8623], ["Ti", 0.8067, 0.7304, 0.799], ["O", 0.4226, 0.065, 0.7007], ["O", 0.4841, 0.3192, 0.9057], ["O", 0.5202, 0.8193, 0.7026], ["O", 0.504, 0.502, 0.9636], ["Ti", 0.1875, 0.1685, 0.6715], ["Ti", 0.8473, 0.1694, 0.727], ["O", 0.1661, 0.817, 0.9642], ["Ga", 0.9646, 0.1775, 0.8946], ["O", 0.3411, 0.1209, 0.8646], ["Ti", 0.6534, 0.5131, 0.6727], ["O", 0.3834, 0.4564, 0.8489], ["O", 0.3428, 0.6559, 0.6467], ["Ga", 0.352, 0.6605, 0.7692], ["N", 0.1437, 0.1707, 0.8901], ["Ga", 0.4821, 0.249, 0.7865], ["N", 0.672, 0.9714, 0.7483], ["O", 0.6781, 0.858, 0.9634], ["O", 0.6695, 0.3454, 0.6472], ["Ga", 0.5156, 0.6718, 0.9075], ["O", 0.2923, 0.2673, 0.7075], ["O", 0.6884, 0.6183, 0.83], ["Ga", 0.5058, 0.3467, 0.9475], ["Ga", 0.8313, 0.8555, 0.9356], ["Ga", 0.8107, 0.6371, 0.8915], ["N", 0.6994, 0.6932, 0.9114], ["Ga", 0.2215, 0.4563, 0.8305], ["O", 0.5706, 0.7732, 0.8626], ["Ti", 0.978, 0.8798, 0.7283], ["O", 0.9882, 0.4975, 0.9635], ["O", 0.4871, 0.6337, 0.7473], ["N", 0.3302, 0.9967, 0.9146], ["N", 0.868, 0.3106, 0.7525], ["O", 0.9336, 0.7301, 0.7044], ["Ga", 0.1046, 0.1066, 0.7959], ["O", 0.1093, 0.8956, 0.7562], ["Ti", 0.0098, 0.677, 0.9397], ["Ti", 0.5822, 0.1749, 0.6752], ["O", 0.8626, 0.6817, 0.964], ["Ti", 0.67, 0.0079, 0.9396], ["O", 0.2127, 0.4562, 0.7566], ["Ti", 0.5377, 0.6531, 0.832], ["O", 0.3047, 0.519, 0.6979], ["O", 0.3121, 0.8889, 0.808], ["N", 0.6551, 0.8277, 0.6486], ["Ti", 0.1792, 0.4836, 0.9331], ["O", 0.3165, 0.6621, 0.9621], ["N", 0.6565, 0.292, 0.8061], ["O", 0.9411, 0.9276, 0.8069], ["O", 0.3629, 0.6152, 0.8077], ["O", 0.811, 0.1714, 0.9635], ["N", 0.5433, 0.0446, 0.8607], ["O", 0.8449, 0.6002, 0.7819], ["O", 0.9885, 0.4379, 0.8038], ["Ti", 0.328, 0.3387, 0.8863], ["O", 0.3488, 0.1852, 0.9631], ["Ti", 0.1224, 0.4217, 0.6748], ["O", 0.2813, 0.1164, 0.7942], ["Ga", 0.0295, 0.3243, 0.7763], ["O", 0.1506, 0.8257, 0.6474], ["N", 0.673, 0.3435, 0.9624], ["Ti", 0.0883, 0.6415, 0.8748], ["O", 0.167, 0.3598, 0.9632], ["O", 0.9795, 0.1187, 0.7644], ["N", 0.9971, 0.9952, 0.6491], ["O", 0.8056, 0.808, 0.7547], ["O", 0.4498, 0.3507, 0.755], ["Ga", 0.6983, 0.1756, 0.8341], ["Ti", 0.4873, 0.1402, 0.8953], ["O", 0.6617, 0.1717, 0.9161], ["Ti", 0.5001, 0.681, 0.6697], ["N", 0.8, 0.0031, 0.9108], ["Ga", 0.3537, 0.9643, 0.8452], ["O", 0.0263, 0.4861, 0.6491], ["O", 0.5871, 0.3473, 0.6978], ["O", 0.5052, 0.8434, 0.9161], ["N", 0.161, 0.6622, 0.9159], ["O", 0.0136, 0.2782, 0.7006], ["N", 0.515, 0.5126, 0.6492], ["N", 0.1685, 0.3137, 0.6492], ["O", 0.1261, 0.285, 0.8088], ["Ga", 0.3319, 0.8287, 0.9368], ["O", 0.5134, 0.0315, 0.6465], ["Ti", 0.346, 0.4477, 0.7315], ["Ti", 0.5253, 0.9749, 0.7238], ["O", 0.7572, 0.0859, 0.8064], ["O", 0.1532, 0.5405, 0.8555], ["O", 0.8337, 0.6667, 0.6482]]}, "definitions": "The barrier for holes is the channel's valence edge less the insulator's, and that for electrons is the insulator's conduction edge less the channel's. By our own rule, the glass's valence edge passes over one filled level for every 20 anions, which in oxides usually puts it 0.2 to 0.7 eV under the highest, and with nitrogen can put it further. Its conduction edge passes over up to as many empty levels that are spread over fewer than ten atoms.", "run_times": ["r²SCAN and HSE06 on the channel's crystal (8 atoms): 8 s on 16 vCPUs (Intel Xeon).", "melt, quench and vibrations of the glass with PET-MAD, 6 runs (113 atoms): 3,117 to 3,287 s each on 4 vCPUs (AMD EPYC).", "r²SCAN relaxation of the glass in the DFT code, 6 runs (113 atoms): 217 to 838 s each on 16 vCPUs (AMD EPYC, Intel Xeon).", "levels of the glass in the DFT code, once with HSE06 and twice with dielectric-dependent PBE0, 6 runs (113 atoms): 338 to 875 s each on 16 vCPUs (AMD EPYC, Intel Xeon).", "melt and quench of the insulator on the channel with PET-MAD, 10 runs (284 atoms): 947 to 1,923 s each on 16 vCPUs (AMD EPYC).", "r²SCAN relaxation of the stack in the DFT code, 10 runs (380 atoms): 244 to 618 s each on 16 vCPUs (Intel Xeon)."]}